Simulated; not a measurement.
{"formula": "TeO2", "space_group": "Ima2", "property": "dielectric response", "method": {"name": "r²SCAN perturbation theory, at 0 K", "program": "dft", "known_error": "In our tests against measurements, in r²SCAN, electronic permittivities of main-group and closed-shell compounds were typically 4% too high (65 crystals), and static ones under 20 were 4% off (85, mostly measured at room temperature)."}, "notes": ["The indices and the reflectance, at normal incidence, hold well below the gap and above the vibrations, and the polarisability is by Clausius and Mossotti's relation. A single permittivity is a mean over directions, and the single index and the reflectance follow from the mean electronic permittivity. The principal indices are listed lowest first, and the birefringence is their spread.", "Tensors have x along a and y in the plane of a and b, and a Born tensor is that of the atom at its site's listed position, with a row for each direction of the field. An element's sites are numbered in the structure's order.", "The listed frequencies are harmonic, at Γ and transverse, with each degenerate set given once. Stability away from Γ wasn't calculated.", "The static permittivity is for a cell that keeps its shape, so it leaves out any part from a piezoelectric strain.", "The values leave out spin–orbit coupling.", "The remaining notes are on the crystal's structure and ground state.", "The gap in r²SCAN is typically 20 to 30% too narrow, by our tests.", "With spin–orbit coupling a gap in r²SCAN is usually too narrow, so it needn't be nearer the real one than the gap without."], "caution": "Some of these results are doubtful; see the notes after them.", "values": {"static_permittivity": 16.3, "electronic_permittivity": 4.47, "ionic_permittivity": 11.8, "refractive_index": 2.12, "principal_refractive_indices": [1.899, 2.157, 2.272], "birefringence": 0.373, "reflectance_below_the_gap": 0.128, "electronic_polarisability_Å3_per_formula_unit": 6.5, "static_permittivity_tensor": [[26.3, 0, 0], [0, 15.6, 0], [0, 0, 6.98]], "electronic_permittivity_tensor": [[5.16, 0, 0], [0, 4.65, 0], [0, 0, 3.61]], "born_charges_e": [{"site": "Te1", "mean": 3.36, "tensor": [[3.76, 0, 0], [0, 3.87, -1.06], [0, -0.15, 2.45]]}, {"site": "Te2", "mean": 5.71, "tensor": [[7.22, 0, 0], [0, 5.81, -0.74], [0, -1.17, 4.11]]}, {"site": "O1", "mean": -2.1, "tensor": [[-0.83, 0, 0], [0, -4.22, 1.3], [0, 0.22, -1.25]]}, {"site": "O2", "mean": -2.37, "tensor": [[-1.09, 0, 0], [0, -3.3, -0.93], [0, -1.39, -2.74]]}, {"site": "O3", "mean": -2.3, "tensor": [[-4.53, 0.02, -1.55], [0.7, -1.08, 0.52], [-0.26, 0.07, -1.29]]}], "infrared_active_frequencies_cm-1": [35, 92, 101, 123, 135, 154, 157, 163, 220, 228, 231, 240, 302, 315, 328, 396, 398, 423, 442, 571, 625, 662, 683, 767, 787, 796], "permittivity_that_each_adds": [0.16, 0.11, 0.02, 0.16, 1.54, 0.09, 0.55, 0.02, 4.44, 1.0, 0.0, 0.32, 0.64, 0.07, 0.04, 0.14, 0.14, 0.16, 0.8, 0.86, 0.2, 0.28, 0.01, 0.03, 0.03, 0.01], "other_optical_frequencies_cm-1": [48, 74, 146, 174, 306, 307, 566], "highest_polar_longitudinal_frequency_cm-1": 816}, "measured": ["Measured on TeO2 (alpha, tetragonal paratellurite, P41212): electronic permittivity 5.38 (single crystal, along c, 300 K, FT-IR reflectance).", "Measured on TeO2 (P41212): highest zone-centre phonon 786 cm⁻¹ (at 85 K, by Raman scattering, on a single crystal).", "Measured on TeO2 (P43212): highest zone-centre phonon 786 cm⁻¹ (single crystal, 85 K, Raman scattering).", "Measured on TeO2 (phase not stated): refractive index 2.26 (single crystal, at 630 nm, anomalous Bragg diffraction geometry).", "Measured on TeO2 (P41212): refractive index 2.26 (at 633 nm).", "Measured on TeO2 (tellurite, Pbca): size of the birefringence 0.35 (single crystal, at 671 nm).", "Measured on TeO2 (P41212): static permittivity 23.44 (single crystal).", "Measured on TeO2 (paratellurite, P41212): static permittivity 23.44 (single crystal, 300 K).", "Measured on TeO2 (P41212): static permittivity 23.4 (single crystal, 298 K)."], "structure": {"cell": {"a": 6.885, "b": 13.096, "c": 4.502}, "sites": [["Te", "4b", 0.25, 0.127, 0], ["Te", "4b", 0.25, 0.6437, 0.2071], ["O", "4b", 0.25, 0.5146, 0.517], ["O", "4b", 0.25, 0.7048, 0.5908], ["O", "8c", 0.0556, 0.148, 0.7104]], "relaxed_in": "r²SCAN", "starting_structure": "a calculated one from the Alexandria database"}, "ground_state": {"method": "r²SCAN", "program": "dft", "energy_above_hull_meV_per_atom": 35, "magnetic_order": "none"}, "notes_on_the_results": {"notes": ["The k-mesh may be coarse for the vibrations. It wasn't refined further, since a small error in their forces would change the static permittivity by under 4%.", "Of the 11.8 that the ions add to the mean permittivity, 4.44 comes from the vibration at 220 cm⁻¹ (kinetic energy 64% O and 36% Te), 1.54 from that at 135 cm⁻¹ (75% Te and 25% O) and 1.00 from that at 228 cm⁻¹ (89% O and 11% Te). The lowest vibration that adds 0.1 or more is at 35 cm⁻¹ (74% O and 26% Te), and adds 0.16. The polar vibrations' mean frequency, weighted by what each adds and taken over inverse squares, is 171 cm⁻¹.", "The lowest optical vibration's kinetic energy is 74% O and 26% Te, and the highest one's 93% O.", "The remaining notes are on the crystal's structure and ground state.", "The crystal lies 35 meV per atom above another structure of this formula, a measured one (COD 1520934) in space group P2_12_12_1.", "Another structure of this formula, a measured one (COD 1530871) in space group P4_32_12, lies 34 meV per atom below the crystal."]}, "run_times": {"this_property": ["r²SCAN DFPT Γ-point phonons, permittivity and Born charges with their ground state (12 atoms, 48 k-points, 324-point k-mesh for the density and further k-points of its own for the field's response): 49 s on 16 vCPUs (AMD EPYC)."]}}